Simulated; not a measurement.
{"formula": "Ca12Al14O33", "space_group": "I-4", "property": "the optical frequencies, with the atoms that move in each", "method": {"name": "lattice dynamics at Γ, starting from the crystal as relaxed in B3LYP", "program": "our DFT code", "run_in": "B3LYP", "as_run": ["Our DFT code calculated the vibrations at Γ by perturbation theory in B3LYP, for the relaxed crystal. The force constants come from a coarser k-mesh than usual, and are corrected by the change that r²SCAN shows between the two."], "in_general": "The harmonic frequencies at the zone centre of the primitive cell are calculated in the ground state's own method and magnetic order, for a metal or an insulator. They leave out the longitudinal shift, anharmonicity and the rest of the zone, so they can't show that a crystal is stable. Against 15 or more crystals' measurements, r²SCAN's and HSE06's highest frequency was typically 2 or 3% off, more if soft. Our DFT code gives the force constants, or VASP the forces on displaced atoms, from which our own scripts take them. The scripts impose the crystal's symmetry and the acoustic sum rule, and find the modes.", "caveats": ["The real crystal has an extra oxide ion in a sixth of its cages, at random. This is an ordered model of it."]}, "notes": ["Our DFT code calculated the vibrations at Γ by perturbation theory in B3LYP, for the relaxed crystal. The force constants come from a coarser k-mesh than usual, and are corrected by the change that r²SCAN shows between the two."], "structure": {"cell": {"a": 12.076, "c": 11.972}, "sites": [["Ca", "4e", 0, 0, 0.3231], ["Ca", "4f", 0, 0.5, 0.5145], ["Ca", "8g", 0.1112, 0.2466, 0.1231], ["Ca", "8g", 0.1357, 0.7536, 0.6234], ["Al", "2a", 0, 0, 0], ["Al", "2c", 0, 0.5, 0.25], ["Al", "8g", 0.0167, 0.7695, 0.8566], ["Al", "8g", 0.0182, 0.7299, 0.3926], ["Al", "8g", 0.126, 0.2505, 0.6255], ["O", "2b", 0, 0, 0.5], ["O", "8g", 0.0353, 0.1932, 0.7232], ["O", "8g", 0.0373, 0.3075, 0.5249], ["O", "8g", 0.0572, 0.5972, 0.3409], ["O", "8g", 0.0587, 0.8933, 0.9206], ["O", "8g", 0.0669, 0.3173, 0.936], ["O", "8g", 0.069, 0.1948, 0.3077], ["O", "8g", 0.1473, 0.7116, 0.8171], ["O", "8g", 0.1531, 0.7799, 0.4265]], "relaxed_in": "B3LYP", "starting_structure": "a calculated one from the Alexandria database"}, "values": {"lowest_optical_vibration_at_Γ_in_cm⁻¹": 61, "highest_vibration_at_Γ_without_the_longitudinal_shift_in_cm⁻¹": 919}, "notes_on_the_results": {"notes": ["Optical vibrations at Γ in cm⁻¹, each with the element that has the largest share of its kinetic energy: 61 (×2, 72% O), 77 (72% Ca), 86 (×2, 76% O), 107 (48% O), 126 (×2, 52% O), 133 (59% O), 138 (×2, 54% Ca), 143 (60% Ca), 144 (68% Ca), 153 (×2, 54% Ca), 156 (59% Ca), 156 (51% Ca), 157 (×2, 44% Ca), 160 (61% Ca), 162 (53% O), 165 (×2, 78% Ca), 169 (68% Ca), 175 (55% Ca), 175 (×2, 47% Ca), 176 (59% Ca), 180 (45% O), 181 (×2, 61% Ca), 184 (78% Ca), 184 (59% Ca), 190 (50% O), 191 (×2, 48% Ca), 201 (×2, 66% Ca), 208 (54% O), 209 (54% O), 211 (×2, 46% Ca), 217 (46% Ca), 224 (×2, 53% O), 229 (47% O), 236 (×2, 48% O), 236 (49% O), 238 (68% O), 246 (70% O), 246 (48% O), 247 (×2, 55% Ca), 252 (52% Ca), 256 (×2, 58% O), 257 (50% Ca), 258 (68% Ca), 262 (×2, 61% Ca), 265 (58% O), 271 (×2, 55% O), 272 (65% O), 273 (54% O), 274 (63% O), 277 (×2, 60% O), 278 (51% O), 288 (×2, 59% O), 291 (58% O), 298 (68% O), 303 (72% O), 306 (×2, 64% O), 310 (78% O), 312 (82% O), 316 (×2, 70% O), 323 (81% O), 334 (82% O), 336 (×2, 55% O), 344 (52% O), 345 (70% O), 346 (×2, 51% O), 349 (51% O), 357 (×2, 59% O), 364 (71% O), 383 (73% O), 384 (×2, 73% O), 390 (79% O), 392 (78% O), 405 (×2, 64% O), 408 (80% O), 409 (×2, 79% O), 411 (77% O), 413 (63% O), 420 (×2, 72% O), 421 (75% O), 421 (74% O), 432 (76% O), 439 (76% O), 440 (×2, 77% O), 441 (73% O), 454 (61% O), 461 (×2, 60% O), 505 (×2, 56% O), 512 (61% O), 517 (69% O), 519 (61% O), 539 (61% O), 561 (65% O), 569 (×2, 58% O), 574 (60% O), 575 (56% Al), 583 (×2, 53% Al), 592 (51% O), 600 (×2, 64% Al), 605 (56% Al), 614 (×2, 67% Al), 618 (53% O), 623 (62% Al), 627 (71% Al), 637 (55% Al), 646 (×2, 62% Al), 765 (70% O), 772 (×2, 59% O), 774 (59% O), 797 (75% O), 799 (×2, 73% O), 803 (74% O), 806 (62% O), 810 (×2, 66% O), 815 (×2, 74% O), 824 (75% O), 831 (72% O), 834 (72% O), 835 (×2, 72% O), 845 (55% O), 864 (79% O), 874 (×2, 76% O), 875 (84% O), 877 (87% O), 884 (86% O), 885 (×2, 83% O), 906 (77% O), 906 (82% O), 914 (×2, 76% O), 919 (74% O). In a polar crystal these are the transverse frequencies.", "Each element's frequency in cm⁻¹, if one of its atoms moved in every primitive cell, all in step, with the other atoms held, as a root mean square over sites and directions: Ca 229, Al 541 and O 518. The root mean square of all the frequencies at Γ, with the three acoustic ones as zero, is 480 cm⁻¹."]}, "run_times": {"this_calculation": ["Our DFT code, B3LYP DFPT Γ-point phonons with their ground state (59 atoms, 4 k-points): 2.4 h on 32 vCPUs (Intel Xeon).", "Our DFT code, r²SCAN DFPT Γ-point phonons with their ground state, 2 runs (59 atoms): 84 s (4 k-points) and 6.5 min (3×3×3 k-mesh) on 16 vCPUs (AMD EPYC).", "Together these used 80 vCPU-hours."]}}